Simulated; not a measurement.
{"formula": "In2Se2S", "space_group": "I4_1md", "property": "point defect", "of": {"defect": "Se on In's site"}, "method": {"name": "r²SCAN+rVV10 supercell at one k-point, searched from several starting structures in PBEsol, corrected for its size, and set against HSE06's band edges", "program": "VASP 6.6.1, with our DFT code for the band edges and the permittivity, and pydefect 0.10.1 for the correction", "known_error": "This sort of defect wasn't checked systematically, but donors' levels deeper than 0.1 eV were 0.4 eV from measured ones on average, and anion vacancies' 0.6 eV; formation energies were 0.5 eV off for Schottky and Frenkel pairs, nearly all in halides, and a like calculation of neutral oxygen vacancies was 0.8 eV off."}, "notes": ["Charges from +3 to −3 were calculated, in a supercell of 50 atoms whose images lie 12.0 Å apart. There, at one mean-value k-point, away from Γ, VASP relaxed 27 defect structures with PBEsol, and then, with r²SCAN+rVV10, the best at each charge that the defect held. A relaxation stops, often at its first step in the second functional, once it is predicted to gain under 4 meV more in the first or 8 meV in the second, and that gain is counted. One that runs out of steps may have up to 50 meV left. The size correction (after Kumagai and Oba) uses a static permittivity of 7.1 to 8.3 by axis.", "The remaining notes are on the crystal's structure and ground state.", "The gap in r²SCAN+rVV10 is typically 20 to 30% too narrow, by our tests."], "caution": "Some of these results are doubtful; see the notes after them.", "structure": {"cell": {"a": 7.421, "c": 11.952}, "sites": [["In", "8b", 0, 0.2388, 0], ["Se", "8b", 0, 0.24, 0.2171], ["S", "4a", 0, 0, 0.6297]], "relaxed_in": "r²SCAN+rVV10", "starting_structure": "a calculated one from the Alexandria database"}, "values": {"host_band_gap_eV": 2.35, "stable_charges": [1, 0, -1, -3], "further_charges_may_be_stable": true, "transition_levels": [{"charges": "+1/0", "above_valence_band_eV": 0.69, "below_conduction_band_eV": 1.66}, {"charges": "0/-1", "above_valence_band_eV": 1.11, "below_conduction_band_eV": 1.24}, {"charges": "-1/-3", "above_valence_band_eV": 1.75, "below_conduction_band_eV": 0.6}], "formation_energy_with_fermi_level_at_valence_band_top_eV": {"+1": 0.71, "0": 1.4, "-1": 2.51, "-2": 4.26, "-3": 6.01}, "formation_energy_with_fermi_level_in_mid_gap_eV": 1.34, "growth_for_these_energies": {"favours_the_defect": "most", "chemical_potentials_from_elements_at_0_K_eV": {"Se": 0.0, "In": -1.69}, "in_equilibrium_with": ["the phases into which the crystal would decompose, in its place", "elemental Se", "solid In₂Se₃ (structure by analogy)"]}, "opposite_growth": {"chemical_potentials_from_elements_at_0_K_eV": {"Se": -0.75, "In": -0.56}, "in_equilibrium_with": ["the phases into which the crystal would decompose, in its place", "solid In₂Se₃ (structure by analogy)", "solid InSe from the Materials Project"], "adds_to_formation_energy_eV": 1.88}, "unpaired_electrons": {"+1": 0, "0": 1, "-1": 0, "-3": 0}, "capture_of_a_carrier": {"charge_before": 0, "captures": "electron", "zero_phonon_line_eV": 1.24, "relaxation_energy_eV": 0.76, "mean_phonon_energy_meV": 19, "huang_rhys_factor": 40.5, "classical_barrier_to_nonradiative_capture_eV": 0.08, "emission_peak_if_radiative_eV": 0.48, "emission_width_at_300_K_eV": 0.48}}, "ground_state": {"method": "r²SCAN+rVV10", "program": "our DFT code", "energy_above_hull_meV_per_atom": 86, "magnetic_order": "none"}, "notes_on_the_results": {"notes": ["Aligned by the mean electrostatic potential, HSE06's valence-band top lies 0.29 eV below r²SCAN+rVV10's, and its conduction-band bottom 0.24 eV above r²SCAN+rVV10's, whose gap is 1.83 eV with the supercell's settings. Unless it is said below, a deep level stays put while those edges move, so its depth changes by that edge's shift.", "The level (−1/−3) takes more than one electron at once, but there the charge −2 lies 0.00 eV higher, so near that a negative U isn't shown.", "At a charge of +1, it has 1 S at 2.26 Å and 2 Se at 2.45 Å, where In had 1 S at 2.41 Å and 3 Se at 2.60 to 2.65 Å (of which 1 Se is now 3.02 Å away), and lies 0.3 Å off the site, and one S atom has moved 1.3 Å off its site. At a charge of 0, with one unpaired electron and 87% of the atoms' spin on two Se, it has 1 S at 2.24 Å and 1 Se at 2.44 Å, where In had 1 S at 2.41 Å and 3 Se at 2.60 to 2.65 Å (of which 2 Se are now 3.04 Å away), and lies 0.5 Å off the site, and one S atom has moved 1.3 Å off its site. At a charge of −1, it has 1 S at 2.24 Å and 1 Se at 2.45 Å, where In had 1 S at 2.41 Å and 3 Se at 2.60 to 2.65 Å (of which 2 Se are now 3.07 to 3.84 Å away), and lies 0.8 Å off the site, and one S atom has moved 1.2 Å off its site. At a charge of −3, it has 1 S at 2.28 Å and 1 In at 2.53 Å, where In had 1 S at 2.41 Å and 3 Se at 2.60 to 2.65 Å (of which 3 Se are now 3.34 to 4.58 Å away), and lies 2.3 Å off the site, and one S atom has moved 2.1 Å away from the defect's site.", "These energies put the crystal 86 meV per atom above its competing phases of other formulas, so it is taken as level with them, which narrows the chemical potentials' range or fixes them.", "At a charge of 0 the defect can capture an electron from the conduction-band bottom, which frees 1.24 eV. The atoms then move, by 11.8 amu^½ Å in mass-weighted distance, and give 0.76 eV to phonons, so the emission peaks at 0.48 eV. Of that relaxation, 0.13 eV is the correction for the cell's size, mostly for the ions' polarisation beyond it. The motion and its forces are only those within the cell. By the forces that set off that motion, the phonons' mean energy is 19 meV, and so the Huang–Rhys factor is 41. That makes the band 0.28 eV wide at half its height in the cold, and 0.48 eV at 300 K. The two states' parabolas cross 0.08 eV up, which is the classical barrier to capture without light. Any error in HSE06's gap passes into these energies. Stiff modes rule the phonons' mean energy, so the Huang–Rhys factor is a lower bound. In our tests in GaN, this method's emission peaks were 0.15 to 0.9 eV too low.", "With the Fermi level less than 0.35 eV below the conduction-band bottom its energy is below zero, so it would form until it had pushed the Fermi level back. No growth is in equilibrium with so unstable a crystal. Its own atoms' chemical potentials are on average 0.09 eV higher than those that are used, and one element's may be many times that, which would shift the formation energies, but not the levels.", "The size correction reaches 1.7 eV, so the energy at a charge of −3 is less sure. At a charge of −3 it has moved so far that it is really an interstitial beside a vacancy. Only the nearest neighbours are listed, so longer bonds may be left out."]}, "run_times": {"this_property": ["Our DFT code, r²SCAN single point, 2 runs (10 atoms): 5 s (3×3×3 k-mesh) and 13 s (5×5×5 k-mesh) on 4 vCPUs (Intel Xeon).", "Our DFT code, r²SCAN single point with band energies, 4 runs (10 atoms): from 9 s (3×3×3 k-mesh, bands at 8 k-points) to 32 s (3×3×3 k-mesh, bands at 42 k-points) on 4 vCPUs (Intel Xeon), summing to 72 s.", "Our DFT code, HSE06 single point with band energies (10 atoms, 3×3×3 k-mesh, bands at 2 k-points): 61 s on 16 vCPUs (AMD EPYC).", "Our DFT code, r²SCAN DFPT Γ-point phonons, permittivity and Born charges with their ground state (10 atoms, 75 k-points, further k-points of its own for the field's response): 85 s on 4 vCPUs (AMD EPYC 9R45).", "pydefect, finite-size charge corrections, 30 runs: 2 to 3 s each on 4 vCPUs, summing to 68 s.", "Its runs, timed or not, include those on the perfect crystal, and any on an element, but not those behind its hull of competing phases."]}}